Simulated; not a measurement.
{"formula": "CaMn(CO3)2", "space_group": "R-3", "property": "relaxed structure and formation energy", "method": {"name": "r²SCAN+U (U = 1.7 eV on Mn)", "program": "dft", "known_error": "On oxides and halides with a U in our tests, it missed measured formation enthalpies by 0.03 eV per atom and volumes by 1% on average. Its competing phases and elements may have used any of our builds. Put on one zero, their energies agreed within 0.13 meV per atom in nine of ten, but about one magnetic run in fifty ended in another state."}, "notes": ["A learned potential took the relaxation's first steps, and DFT finished it. No distortion of lower symmetry was looked for, except any that an order of spins or orbitals brings, so the crystal may be unstable against one.", "The hull is built from a list of measured and predicted phases of these elements, in the same method. Most of those were relaxed by a learned potential and then loosely by DFT, which in a few left the potential's cell as it was.", "The energies of the metals with a U, and of O₂, F₂ and Cl₂, each have a shift that is fitted to measured formation enthalpies.", "Our list of phases has no other structure of this formula, so none was compared.", "Its gap is called direct or indirect in the zone of the magnetic cell, which is twice as large as the crystal's primitive cell and folds its bands.", "In our tests on oxides of divalent Mn or Ni, the gap in r²SCAN with a U was mostly too narrow, by up to 1.8 eV.", "r²SCAN+U can choose the wrong magnetic order, or give one to a crystal that really has none."], "structure": {"cell": {"a": 4.891, "c": 16.289}, "sites": [["Ca", "3a", 0, 0, 0], ["Mn", "3b", 0, 0, 0.5], ["C", "6c", 0, 0, 0.2454], ["O", "18f", 0.0195, 0.2722, 0.2462]], "relaxed_in": "r²SCAN+U (U = 1.7 eV on Mn)", "before_relaxation": {"source": "a calculated one from the Open Quantum Materials Database", "space_group": "R-3", "cell": {"a": 4.893, "c": 15.994}, "sites": [["Ca", "3a", 0, 0, 0], ["Mn", "3b", 0, 0, 0.5], ["C", "6c", 0, 0, 0.2454], ["O", "18f", 0.0175, 0.2728, 0.2463]]}}, "values": {"formation_energy_eV_per_atom": -2.189, "energy_above_hull_meV_per_atom": 0, "band_gap_eV": 4.46, "gap_is_direct": false, "least_direct_gap_eV": 4.55, "density_g_per_cm3": 3.17, "volume_Å3_per_atom": 11.25, "magnetic_order": "antiferromagnetic", "kind_of_order_is_decided_in_this_method": true, "net_moment_μB_per_formula_unit": 0.0, "dimensions_of_bonding": 3, "is_polar": false, "nearest_neighbours_Å": {"C–O": 1.29, "Mn–O": 2.19, "Ca–O": 2.37}, "neighbours": {"Ca": "6 O at 2.37 Å [CaO₆ octahedron]", "Mn": "6 O at 2.19 Å [MnO₆ octahedron]", "C": "3 O at 1.29 Å", "O": "1 C at 1.29 Å, 1 Mn at 2.19 Å and 1 Ca at 2.37 Å"}, "shortest_distances_of_other_pairs_Å": {"Ca–Mn": 3.92}, "lowest_mixture_of_other_formulas": [{"formula": "CaCO3", "space_group": "R-3c", "share_of_atoms": 0.5, "formation_energy_eV_per_atom": -2.522, "structure_is_from": "the Materials Project"}, {"formula": "MnCO3", "space_group": "R-3c", "share_of_atoms": 0.5, "formation_energy_eV_per_atom": -1.855, "structure_is_from": "the Materials Project"}], "energy_above_that_mixture_meV_per_atom": -1}, "measured": ["Measured: density 3.12 g/cm³ (kutnohorite).", "Measured: density 3.12 g/cm³ (kutnahorite, dolomite type, specific gravity)."], "notes_on_the_results": {"notes": ["Through its 6 O, Ca shares corners with 6 Mn and 6 C. Through its 6 O, Mn shares corners with 6 Ca and 6 C. Through its 3 O, C shares corners with 3 Ca and 3 Mn.", "The formation energy is relative to fcc Ca, Mn's fitted energy, graphite and O₂'s fitted energy.", "The relaxed crystal is itself among the listed phases, one from OQMD.", "Occupations of the d shells' natural orbitals, out of 1 for each spin, with U = 1.7 eV on Mn: Mn, majority 1.00 × 3, 0.99 × 2 and minority 0.08 × 2, 0.02 × 3."]}, "run_times": {"relaxation_and_ground_state": ["r²SCAN+U single point, 7 runs (spin-polarised): from 7 s (10 atoms, 108 k-points, light settings) to 20 s (10 atoms, 8×8×8 k-mesh) on 4 vCPUs, summing to 78 s.", "r²SCAN+U single point, 3 runs (20 atoms, spin-polarised): from 6 s (64 k-points, light settings) to 33 s (256 k-points) on 16 vCPUs (AMD EPYC), summing to 49 s.", "r²SCAN+U relaxation (10 atoms, 81 k-points, spin-polarised, 6 steps): 19 s on 4 vCPUs (Intel Xeon Platinum 8375C).", "r²SCAN+U single point with band energies, 2 runs (20 atoms, 256 k-points, spin-polarised): 3 s (bands at 52 k-points) and 4 s (bands at 186 k-points) on one H100 GPU.", "Together these used 20 vCPU-minutes and 8 s of an H100."]}}